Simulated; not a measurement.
{"formula": "Sr2AlGeP", "space_group": "P2_1/m", "property": "point defect", "of": {"defect": "Ge on Al's site"}, "method": {"name": "r²SCAN+rVV10 supercell at one k-point, searched from several starting structures in PBEsol, corrected for its size, and set against HSE06's band edges", "program": "VASP 6.6.1, with our DFT code for the band edges and the permittivity, and pydefect 0.10.1 for the correction"}, "notes": ["Charges from +1 to −1 were calculated, in a supercell of 50 atoms whose images lie 10.9 Å apart. There, at one mean-value k-point, away from Γ, VASP relaxed ten defect structures with PBEsol, and then, with r²SCAN+rVV10, the best at each charge that the defect held. A relaxation stops, often at its first step in the second functional, once it is predicted to gain under 4 meV more in the first or 8 meV in the second, and that gain is counted. One that runs out of steps may have up to 50 meV left. The size correction (after Kumagai and Oba) uses a static permittivity of 17 to 22 by axis.", "Only the nearest neighbours are listed, so longer bonds may be left out."], "caution": "Some of these results are doubtful; see the notes after them.", "structure": {"cell": {"a": 7.521, "b": 4.246, "c": 9.296, "beta": 107.16}, "sites": [["Sr", "2e", 0.176, 0.25, 0.4004], ["Sr", "2e", 0.2295, 0.25, 0.9625], ["Al", "2e", 0.5078, 0.25, 0.7311], ["Ge", "2e", 0.6812, 0.25, 0.3031], ["P", "2e", 0.8235, 0.25, 0.8238]], "relaxed_in": "r²SCAN+rVV10", "starting_structure": "a calculated one from the Alexandria database"}, "values": {"host_band_gap_eV": 0.68, "stable_charges": [1, 0], "transition_levels": [{"charges": "+1/0", "above_valence_band_eV": 0.47, "below_conduction_band_eV": 0.21}], "formation_energy_with_fermi_level_at_valence_band_top_eV": {"+1": 0.54, "0": 1.01}, "formation_energy_with_fermi_level_in_mid_gap_eV": 0.88, "growth_for_these_energies": {"favours_the_defect": "most", "chemical_potentials_from_elements_at_0_K_eV": {"Ge": -0.59, "Al": -0.23}, "in_equilibrium_with": ["the phases into which the crystal would decompose, in its place", "solid Sr₃Al₂Ge₄ from the Materials Project", "solid SrAlGe (structure by analogy)"]}, "opposite_growth": {"chemical_potentials_from_elements_at_0_K_eV": {"Ge": -0.63, "Al": -0.23}, "in_equilibrium_with": ["the phases into which the crystal would decompose, in its place", "solid Sr₃Al₂Ge₂ from the Materials Project", "solid SrGe from the Materials Project", "solid SrAlGe (structure by analogy)"], "adds_to_formation_energy_eV": 0.04}, "unpaired_electrons": {"+1": 0, "0": 1}}, "ground_state": {"method": "r²SCAN+rVV10", "program": "our DFT code", "energy_above_hull_meV_per_atom": 47, "magnetic_order": "none"}, "notes_on_the_results": {"notes": ["Aligned by the mean electrostatic potential, HSE06's valence-band top lies 0.20 eV below r²SCAN+rVV10's, and its conduction-band bottom 0.09 eV above r²SCAN+rVV10's, whose gap is 0.40 eV with the supercell's settings. Unless it is said below, a deep level stays put while those edges move, so its depth changes by that edge's shift.", "At a charge of 0 the electron has a wide orbital made of the band's own states, so that electron's energy is counted from the conduction-band bottom, and moves with it from r²SCAN to HSE06.", "At a charge of +1, it has 1 P at 2.27 Å and 2 Ge at 2.49 Å, where Al had 1 P at 2.27 Å and 2 Ge at 2.52 Å. At a charge of 0, with one unpaired electron, it has 1 P at 2.28 Å and 2 Ge at 2.51 Å, where Al had 1 P at 2.27 Å and 2 Ge at 2.52 Å.", "These energies put the crystal 47 meV per atom above its competing phases of other formulas, so it is taken as level with them, which narrows the chemical potentials' range or fixes them.", "The following capture's numbers are only for information, and aren't settled, since a carrier has a wide orbital, which so small a cell confines. At a charge of 0 the defect can capture a hole from the valence-band top, which frees 0.47 eV. The atoms then move, by 1.7 amu^½ Å in mass-weighted distance, and give 0.09 eV to phonons, so the emission peaks at 0.38 eV. Of that relaxation, 0.05 eV is the correction for the cell's size, mostly for the ions' polarisation beyond it. The motion and its forces are only those within the cell. They relax too little within the cell for the phonons' energy to be told from noise, but by a classical estimate the band is 0.16 eV wide at half its height at 300 K. As it came, that energy is 20 meV, for a Huang–Rhys factor of 4.6, which is only for information. The two states' parabolas cross 0.38 eV up, which is the classical barrier to capture without light. Any error in HSE06's gap passes into these energies.", "At a charge of −1 the extra electrons spread widely from each of the search's usual starting structures that settled in PBEsol, whose conduction band lies too low. So four distorted starting structures were relaxed again at a k-point where that band lies 0.36 eV higher. The lowest structure that kept those electrons localised gave no such state back at the usual k-point, with its atoms held. A DX centre isn't ruled out.", "These further numbers aren't settled. A state at a charge of −1 isn't counted, since a carrier is too loosely held for this method to be trusted on its energy. If it is counted, then by r²SCAN+rVV10's own states, at +1, 0 and −1, (0/−1) lies 0.01 eV below the conduction-band bottom. A carrier in a wide orbital is counted from its band edge there, and moves with it from r²SCAN to HSE06. The energy of so spread an electron depends on the cell. At its one k-point, the perfect crystal's lowest empty level lies 0.09 eV above the conduction-band bottom.", "The remaining notes are on the crystal's structure and ground state.", "In r²SCAN+rVV10, a gap as narrow as this crystal's is often half the real one, or less."], "on_the_method": {"known_error": "This sort of defect wasn't checked systematically, but donors' levels deeper than 0.1 eV were 0.4 eV from measured ones on average, and anion vacancies' 0.6 eV; formation energies were 0.5 eV off for Schottky and Frenkel pairs, nearly all in halides, and a like calculation of neutral oxygen vacancies was 0.8 eV off."}}, "run_times": {"this_property": ["Our DFT code, r²SCAN single point, 2 runs (10 atoms): 9 s (36 k-points) and 24 s (144 k-points) on 4 vCPUs (AMD EPYC).", "Our DFT code, r²SCAN single point with band energies (10 atoms, 84 k-points, bands at 142 k-points): 16 s on 16 vCPUs (AMD EPYC).", "Our DFT code, r²SCAN single point with band energies, 3 runs (10 atoms, 84 k-points): from 18 s to 19 s (both of those: bands at 30 k-points) on 4 vCPUs (AMD EPYC), summing to 55 s.", "Our DFT code, HSE06 single point with band energies (10 atoms, 48 k-points, bands at 4 k-points): 1.9 min on 16 vCPUs (Intel Xeon).", "Our DFT code, r²SCAN single point with band energies (10 atoms, 72 k-points, bands at 4 k-points): 12 s on 4 vCPUs (Intel Xeon).", "Our DFT code, r²SCAN DFPT Γ-point phonons, permittivity and Born charges with their ground state (10 atoms, 84 k-points, 360-point k-mesh for the density and further k-points of its own for the field's response): 4.4 min on 16 vCPUs (Intel Xeon).", "pydefect, finite-size charge corrections, 13 runs: 2 to 3 s each on 4 vCPUs (AMD EPYC), summing to 35 s.", "Its runs, timed or not, include those on the perfect crystal, and any on an element, but not those behind its hull of competing phases."]}}